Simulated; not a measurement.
{"material": "amorphous Ta₅₁Ni₄₉", "nominal_atomic_percent": {"Ni": 49.0, "Ta": 51.0}, "how_its_cells_were_made": "The learned potential PET-MAD-S 1.6 cooled 6 melts of about 100 atoms (starting temperature 2100 to 2500 K) at 17 to 20 K/ps, with its pressure corrected to DFT's, to 45% of their starting temperature, and then to 300 K in a few ps. VASP, in r²SCAN at one k-point, without spin, then relaxed each glass's atoms and volume at 0 K. So fast a quench leaves more disorder than a real glass has, and the composition may really crystallise or unmix.", "cell": "Number 5 of 6. One cell's values scatter about the glass's.", "atoms_in_the_cell": {"Ni": 48, "Ta": 50}, "structure": {"method": "A learned potential's quench, relaxed in r²SCAN by VASP.", "cubic_cell_side_angstrom": 11.226, "positions_angstrom": {"Ni": [[6.36, 7.76, 10.66], [11.1, 7.31, 1.03], [1.23, 9.79, 6.78], [4.89, 8.27, 3.91], [3.64, 8.69, 7.4], [5.62, 9.88, 0.36], [1.18, 0.36, 1.5], [10.99, 10.09, 9.05], [9.77, 3.95, 9.15], [1.05, 2.69, 2.88], [10.43, 3.33, 1.33], [4.81, 0.08, 6.91], [10.72, 5.21, 10.94], [1.14, 0.59, 10.24], [8.44, 8.81, 5.44], [0.88, 3.54, 9.35], [11.07, 8.92, 4.95], [3.27, 4.1, 9.85], [9.1, 1.88, 7.79], [0.51, 4.79, 4.66], [8.58, 4.43, 0.06], [8.58, 4.76, 5.31], [1.43, 8.17, 8.68], [4.97, 5.62, 3.56], [8.25, 9.03, 10.59], [4.7, 10.68, 4.41], [10.0, 1.14, 1.98], [9.41, 6.1, 7.85], [7.23, 8.55, 1.61], [6.96, 9.91, 3.71], [10.65, 8.11, 7.36], [7.79, 4.04, 7.72], [0.18, 6.88, 3.54], [7.85, 2.47, 5.68], [5.24, 3.26, 2.87], [7.41, 3.91, 3.5], [5.29, 4.83, 8.08], [7.7, 1.3, 3.54], [10.0, 1.37, 5.68], [6.23, 0.98, 10.61], [8.64, 6.89, 0.47], [4.34, 2.82, 6.8], [0.48, 5.78, 8.28], [2.52, 7.37, 1.14], [8.08, 2.47, 9.92], [6.2, 3.75, 10.08], [5.57, 7.48, 8.41], [0.88, 2.56, 5.37]], "Ta": [[5.85, 9.02, 6.13], [5.48, 1.71, 4.81], [2.18, 3.91, 7.17], [4.37, 6.54, 5.91], [7.6, 5.87, 9.55], [10.29, 10.15, 0.49], [7.08, 6.95, 4.03], [7.98, 11.03, 1.05], [2.71, 6.84, 3.52], [8.13, 8.67, 8.07], [1.41, 9.31, 11.07], [9.36, 10.76, 3.83], [2.6, 10.54, 8.6], [6.51, 5.22, 1.4], [5.0, 7.55, 1.6], [1.71, 6.06, 10.52], [10.4, 3.89, 6.77], [0.75, 0.29, 4.23], [3.41, 1.85, 9.0], [3.2, 1.44, 2.83], [4.73, 2.7, 0.46], [0.75, 9.12, 2.66], [9.83, 6.73, 5.36], [1.8, 2.72, 0.35], [10.14, 10.47, 6.71], [0.78, 5.09, 2.04], [6.38, 1.97, 8.08], [3.56, 0.16, 11.21], [10.28, 1.79, 10.62], [3.34, 9.8, 2.21], [0.57, 1.43, 7.83], [7.51, 0.01, 6.4], [8.53, 11.19, 9.25], [3.04, 3.92, 4.39], [6.04, 4.24, 5.63], [7.69, 2.59, 1.32], [5.76, 10.23, 8.97], [9.85, 2.92, 3.81], [2.79, 9.32, 5.03], [3.18, 6.35, 8.3], [10.34, 7.6, 9.85], [2.79, 1.03, 5.98], [9.31, 8.24, 2.81], [4.77, 5.84, 10.53], [7.13, 6.42, 6.8], [5.66, 0.43, 2.14], [3.81, 8.52, 10.23], [1.43, 6.88, 6.12], [9.26, 5.47, 2.48], [3.44, 4.74, 1.64]]}}, "density": {"method": "The volume that VASP's r²SCAN gave after the learned potential's quench.", "known_error": "Against 31 measured amorphous metals it was 3% high on average, and its root-mean-square error in a change was 9%.", "g_per_cm3": 13.9}, "resistivity": {"method": "Calculated by the Kubo–Greenwood formula, in r²SCAN without spin, by our plane-wave PAW DFT code, at 500 eV on a shifted 3×3×3 mesh. The formula's delta function is broadened to a half-width of 0.1 eV at 1/e of its height. The conductivity is averaged over the axes. The structure is VASP's relaxed one, with no thermal motion, so the temperature enters only by the Fermi function. Spin–orbit coupling, localisation beyond the cell, and a real sample's impurities, voids and surfaces are left out.", "known_error": "It narrowly missed our bar on 93 measured amorphous metals with under 40% of Mn, Fe and Co. It was about 10% low on average, and the root-mean-square error of the logarithm was 26% (32% among films), against 53% for one constant. By a split made afterwards, the 71 that are based on transition metals give 21% against 28%, with 83% of clearly different pairs in the right order, where our bar is 85%. All ten that measure over 300 µΩ cm came out at 0.4 to 0.7 of that. Only one of the 93 held nitrogen, and none was a boride or phosphide of an early transition metal.", "at_300_k_microohm_cm": 149.0, "at_other_broadenings_microohm_cm": {"0.05 eV": 148.0, "0.2 eV": 149.0, "0.4 eV": 146.0}, "notes_on_the_results": {"cautions": ["Among the checked alloys that were calculated at 100 to 200 µΩ cm, one constant did as well as this method (22%), so a small difference from another such alloy may not be real."]}}, "density_of_states": {"method": "Our sums over the same levels, in r²SCAN without spin, by our plane-wave PAW DFT code, each broadened by exp(−x²/s²) with s = 0.15 eV, and counting both spins.", "known_error": "It wasn't checked against measurements. A measured Sommerfeld coefficient is larger than the bare one, by the electrons' coupling to vibrations and spins.", "at_the_fermi_level_per_ev_and_atom": 0.87}, "run_times": ["r²SCAN ground state and Kubo–Greenwood sums in our DFT code (98 atoms): 317 s on 16 vCPUs (AMD EPYC)."]}